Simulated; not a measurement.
{"material": "amorphous Ti₄₇Si₃₁Nb₂₂ oxide", "family": "optical oxide films and glasses", "design": {"base": "Ti", "second": "Nb", "second_percent": 22, "third": "Si", "third_percent": 31, "fourth": null, "fourth_percent": 0}, "nominal_atomic_percent": {"Nb": 7.07, "O": 67.85, "Si": 9.97, "Ti": 15.11}, "method": "The learned potential PET-MAD-S 1.6 cooled 6 melts of about 100 atoms (starting temperature 3600 to 4000 K) at 79 to 87 K/ps, with its pressure corrected to DFT's, to 45% of their starting temperature, and then to 300 K in a few ps. r²SCAN+rVV10 then relaxed each glass's atoms and volume at 0 K. Springs kept the hot anions from pairing. So fast a quench leaves more disorder than a real glass has, and the composition may really crystallise or unmix. VASP then calculated the cells in r²SCAN+rVV10 at one k-point, without spin. A learned potential proposes how the ions follow a strain or a field, and directions in which it slides are pinned. That can leave one cell's modulus a fifth too high. The moduli are Voigt's averages, an upper bound. Neighbours are counted within 1.32 times the cation's usual distance to its three nearest anions, and their means are over the cations. The mean bond length averages each kind of bond's median. The formation energy is from the elements' crystals and molecules, with no correction. The electrons' responses are plain r²SCAN's. The spectrum is of independent electrons on a finer mesh, with the empty bands raised by HSE06's shift. Tauc's line is fitted where α is 30,000 to 200,000 per cm, and no gap is given where it ends well below the cells' lowest transitions. The index is at 633 nm, from ε∞ in a finite field, with that spectrum's dispersion.", "check_against_measurements": {"summary": "Against measurements on dense films and bulk glasses of oxides and oxynitrides, this method's mean error, and its root-mean-square error in a change, were: density 1% low and 5% (45 cases); Young's modulus 18% low and 21% (29 cases); index 1% high and 3% (34 cases); dielectric constant κ 3% low and 37% (76 cases); Tauc gap 13% low and 23% (31 cases, and 1 with no value). Over amorphous materials of all sorts, they were 1% high and 2% for 50 bond lengths, and 1% high and 13% for 53 coordination numbers. No formation energy or thermal conductivity was compared.", "properties": {"density": {"bar": "met", "least_change_taken_as_resolved": "12%"}, "Young's modulus": {"bar": "missed, with an error in a change of 21% (23% among films), against a bar of 11% and 64% for predicting no change", "least_change_taken_as_resolved": "26%"}, "refractive index": {"bar": "missed, with an error in a change of 4.1% among films, against a bar of 3.5% and 19% for predicting no change", "least_change_taken_as_resolved": "7%"}, "dielectric constant κ": {"bar": "missed, with an error in a change of 37% (45% among films), against a bar of 15% and 90% for predicting no change", "least_change_taken_as_resolved": "57%"}, "Tauc gap": {"bar": "missed, with an error in a change of 23%, against a bar of 9% and 39% for predicting no change", "least_change_taken_as_resolved": "26%"}, "mean bond length": {"bar": "missed, with an error in a change of 2.7% among films, against a bar of 2% and 22% for predicting no change", "least_change_taken_as_resolved": "4%"}, "mean coordination number": {"bar": "missed, with an error in a change of 13% (15% among films), against a bar of 10% and 69% for predicting no change", "least_change_taken_as_resolved": "17%"}}}, "density_g_per_cm3": {"mean": 3.419, "standard_error": 0.041, "cells": 6}, "youngs_modulus_gpa": {"mean": 78.459, "standard_error": 3.107, "cells": 6}, "refractive_index": {"mean": 2.017, "standard_error": 0.013, "cells": 4}, "static_dielectric_constant": {"mean": 14.933, "standard_error": 0.637, "cells": 4}, "tauc_gap_ev": {"mean": 4.262, "standard_error": 0.029, "cells": 4}, "mean_coordination": {"mean": 4.865, "standard_error": 0.026, "cells": 6}, "mean_bond_length_angstrom": {"mean": 1.835, "standard_error": 0.002, "cells": 6}, "formation_energy_ev_per_atom": {"mean": -3.067, "standard_error": 0.003, "cells": 6}, "neighbours": {"Nb": {"O": {"number": 5.429, "median_distance_angstrom": 1.937}}, "O": {"Nb": {"number": 0.56, "median_distance_angstrom": 1.937}, "Si": {"number": 0.59, "median_distance_angstrom": 1.624}, "Ti": {"number": 1.157, "median_distance_angstrom": 1.893}}, "Si": {"O": {"number": 4.0, "median_distance_angstrom": 1.624}}, "Ti": {"O": {"number": 5.176, "median_distance_angstrom": 1.893}}}, "spectrum": {"note": "Near and below the gap it includes the defect states that so fast a quench leaves.", "photon_energy_ev": [3.3, 3.8, 4.3, 4.8, 5.3, 5.8, 6.3, 6.8, 7.3], "epsilon_2": [0.0, 0.0, 0.033, 0.874, 2.827, 4.403, 4.712, 4.335, 3.938]}, "notes_on_the_results": {"remarks": ["HSE06's highest filled and lowest empty levels at Γ, which may be a defect's, lie 4.13, 4.45, 4.12, 4.33 eV apart in the cells. It puts the six levels on each side of the gap 1.20 eV further apart, on average, than r²SCAN does.", "Tauc's line is fitted to the cells' mean r²SCAN spectrum of independent electrons, raised by that much, where α is 30,000 to 200,000 cm⁻¹. α first reaches 10,000 cm⁻¹ at 4.45 eV and 100,000 cm⁻¹ at 4.90 eV.", "The cells' own indices are 2.003, 2.028, 2.047, 1.989, and those cells' mean density is 3.431 g/cm³."]}, "run_times": ["melt and quench on the learned potential PET-MAD-S 1.6, 6 runs (96 to 103 atoms): 5,073 to 10,421 s each on 4 vCPUs (AMD EPYC).", "r²SCAN+rVV10 relaxation in VASP, 6 runs (96 to 103 atoms): 429 to 1,678 s each on 16 vCPUs (AMD EPYC, Intel Xeon).", "r²SCAN response to a field in VASP, 4 runs (96 to 103 atoms): 1,377 to 2,047 s each on 16 vCPUs (AMD EPYC, Intel Xeon).", "r²SCAN+rVV10 force constants in VASP, 4 runs (96 to 103 atoms): 574 to 1,496 s each on 16 vCPUs (AMD EPYC).", "r²SCAN+rVV10 elastic constants in VASP, 6 runs (96 to 103 atoms): 816 to 1,555 s each on 16 vCPUs (AMD EPYC, Intel Xeon).", "HSE06 levels in VASP, 4 runs (96 to 103 atoms): 177 to 334 s each on 16 vCPUs (AMD EPYC, Intel Xeon).", "r²SCAN optical spectrum in VASP, 4 runs (96 to 103 atoms): 517 to 1,732 s each on 16 vCPUs (AMD EPYC, Intel Xeon).", "r²SCAN response to a field in VASP (again, by damped steps, as the Born charges had missed their sum rule), 2 runs (99 to 103 atoms): 2,330 to 3,014 s each on 16 vCPUs (AMD EPYC, Intel Xeon)."]}